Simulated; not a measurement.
{"formula": "Zr6C5", "space_group": "P3_112", "property": "orbital make-up of the electronic states", "method": {"name": "r²SCAN, with Löwdin's projections of the states", "program": "our DFT code", "known_error": "In our tests on 61 crystals, our DFT code and VASP agreed within 0.05 eV on a centre and 1 point on a share nine times in ten, but another choice of orbitals often changes a share by 10 to 60% of itself, and typically moves a centre by 0.1 eV, or by 0.3 for an early metal's d and 0.7 for a metal's p."}, "notes": ["Our DFT code projects the states on free atoms' orbitals, made orthogonal by Löwdin's method, and our own script averages over energy, so counts and shares are approximate.", "A shell's centre is the mean energy of the middle 80% of its filled states, over all its element's atoms, and its marks are the means around their 10% and 90% points. Its count includes its share of the bonds, so a formally empty shell has one too.", "Energies are from the Fermi level, and states are counted down to −17 eV. A shell may have gaps between its marks, so its centre is a mean and needn't be a level. Weight in a distant band can pull a mark far out, and the centre too.", "Densities of states are of both spins, and are converged to about 5%, except beside narrow peaks and in dips. Those at the Fermi level are averaged over about 0.1 eV, so beside a steep edge they take in its tail.", "The rest of the states lies in shells that aren't named, such as most elements' outer s, or in no orbital, as between the atoms. Most metals' empty p shells aren't projected on, so their neighbours' counts and shares take in part of that weight."], "values": {"filled_shells": {"Zr 4d": {"electrons_per_atom": 2.8, "centre_eV": null, "lower_mark_eV": null, "upper_mark_eV": -0.8}, "C 2p": {"electrons_per_atom": 3.3, "centre_eV": -2.84, "lower_mark_eV": -4.4, "upper_mark_eV": -1.7}}, "states_at_the_fermi_level_per_eV_per_atom": 0.25, "mean_states_per_eV_per_atom_in_ranges_from_the_fermi_level": {"−1.5 to 0 eV": 0.28, "−0.3 to 0 eV": 0.22, "0 to 0.3 eV": 0.28, "0 to 1.5 eV": 0.28}, "shares_at_the_fermi_level_percent": {"Zr 4d": 77, "C 2p": 18, "the rest": 5}, "states_at_the_fermi_level_per_eV_per_atom_of_its_element": {"Zr 4d": 0.35, "C 2p": 0.097}}, "structure": {"cell": {"a": 5.78, "c": 16.357}, "sites": [["Zr", "6c", 0.0944, 0.2217, 0.4154], ["Zr", "6c", 0.1269, 0.5567, 0.2514], ["Zr", "6c", 0.4293, 0.2076, 0.2542], ["C", "3a", 0.1107, 0.8893, "1/3"], ["C", "3a", 0.4422, 0.5578, "1/3"], ["C", "3a", 0.7792, 0.2208, "1/3"], ["C", "3b", 0.1116, 0.8884, "5/6"], ["C", "3b", 0.445, 0.555, "5/6"]], "relaxed_in": "r²SCAN", "starting_structure": "a calculated one from the Open Quantum Materials Database"}, "ground_state": {"method": "r²SCAN", "program": "our DFT code", "energy_above_hull_meV_per_atom": 0, "magnetic_order": "none"}, "notes_on_the_results": {"notes": ["Part of Zr 4d lies far down, among the s bands, which pull its lower mark down to −8.4 eV, and can pull its centre too, which comes out at −2.96 eV, so neither is given as a value.", "Within 1.5 eV of the Fermi level the density of states, per eV and atom and averaged over about 0.1 eV, is highest (0.57) at −0.75 eV. It stays above half of that from −0.97 to −0.58 eV. Within 1.5 eV of the Fermi level it is lowest (0.14) at −1.20 eV."]}, "run_times": {"this_property": ["Our DFT code, r²SCAN single point with density of states (33 atoms, 147 k-points, 676-point k-mesh for the density of states): 2.0 min on 16 vCPUs (AMD EPYC)."]}}